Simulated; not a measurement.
{"formula": "KH2PO2", "space_group": "C2/c", "property": "orbital make-up of the electronic states", "method": {"name": "r²SCAN, with Löwdin's projections of the states", "program": "our DFT code", "known_error": "In our tests on 61 crystals, our DFT code and VASP agreed within 0.05 eV on a centre and 1 point on a share nine times in ten, but another choice of orbitals often changes a share by 10 to 60% of itself, and typically moves a centre by 0.1 eV, or by 0.3 for an early metal's d and 0.7 for a metal's p."}, "notes": ["Our DFT code projects the states on free atoms' orbitals, made orthogonal by Löwdin's method, and our own script averages over energy, so counts and shares are approximate.", "A shell's centre is the mean energy of the middle 80% of its filled states, over all its element's atoms, and its marks are the means around their 10% and 90% points. Its count includes its share of the bonds, so a formally empty shell has one too.", "What a shell has below the lowest energy that is counted, as in the 2s bands of N, O and F, is left out, so its count can be short.", "Energies are from the valence-band top, and states are counted down to −12 eV, or −17 for K 3p. A shell may have gaps between its marks, so its centre is a mean and needn't be a level. Weight in a distant band can pull a mark far out, and the centre too.", "The shares of the highest filled and the lowest empty state are means over any states that are degenerate with them. Those within 0.3 eV can differ, since a flatter band nearby can outweigh that state.", "The remaining notes are on the crystal's structure and ground state.", "The gap in r²SCAN is typically 20 to 30% too narrow, by our tests."], "caution": "Some of these results are doubtful; see the notes after them.", "structure": {"cell": {"a": 7.325, "b": 7.235, "c": 7.164, "beta": 117.08}, "sites": [["K", "4e", 0, 0.1428, 0.25], ["H", "8f", 0.1331, 0.4457, 0.9064], ["P", "4e", 0, 0.6781, 0.25], ["O", "8f", 0.1216, 0.2143, 0.6643]], "relaxed_in": "r²SCAN", "starting_structure": "a measured one from the Crystallography Open Database"}, "values": {"filled_shells": {"K 3p": {"electrons_per_atom": 6.0, "centre_eV": -10.91, "lower_mark_eV": -11.0, "upper_mark_eV": -10.8}, "H 1s": {"electrons_per_atom": 1.1, "centre_eV": -3.84, "lower_mark_eV": -8.4, "upper_mark_eV": -0.2}, "P 3p": {"electrons_per_atom": 1.9, "centre_eV": -4.75, "lower_mark_eV": -7.8, "upper_mark_eV": -3.3}, "O 2p": {"electrons_per_atom": 5.1, "centre_eV": -1.84, "lower_mark_eV": -4.5, "upper_mark_eV": -0.5}}, "shares_within_0.3_eV_of_the_valence_band_top_percent": {"O 2p": 63, "H 1s": 31, "P 3p": 1, "the rest": 4}, "shares_within_0.3_eV_of_the_conduction_band_bottom_percent": {"P 3p": 33, "O 2p": 7, "H 1s": 5, "the rest": 55}, "shares_of_the_highest_filled_state_percent": {"O 2p": 63, "H 1s": 32, "P 3p": 1, "the rest": 5}, "shares_of_the_lowest_empty_state_percent": {"P 3p": 36, "H 1s": 6, "O 2p": 5, "the rest": 53}}, "ground_state": {"method": "r²SCAN", "program": "our DFT code", "energy_above_hull_meV_per_atom": 35, "magnetic_order": "none"}, "notes_on_the_results": {"notes": ["The highest energy at which K 3p holds most of the states is −10.77 eV, and the next band begins 2.20 eV above that.", "The rest of the states lies in shells that aren't named, such as most elements' outer s, or in no orbital, as between the atoms. At the conduction-band bottom it is so large that the named shells are a poor description. Most metals' empty p shells aren't projected on, so their neighbours' counts and shares take in part of that weight."]}, "run_times": {"this_property": ["Our DFT code, r²SCAN single point with density of states (12 atoms, 100 k-points, 1,296-point k-mesh for the density of states): 13 s on 16 vCPUs (AMD EPYC)."]}}